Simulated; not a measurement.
{"property": "adsorption energy", "adsorbate": "pyridine", "adsorbate_name": "pyridine", "adsorbate_formula": "C5H5N", "surface": "a free monolayer of MoS₂", "series": ["Adsorption of aromatic rings on a free monolayer of MoS₂, changing the ring", "Adsorption of pyridine on layered materials, changing the material"], "definition": "The energy of the slab with one adsorbate, less those of the relaxed clean slab and the free adsorbate, so that a negative one means binding. It has no zero-point, thermal or spin–orbit term.", "method": "Plane-wave PAW DFT, with a dipole correction and Gaussian smearing of 0.01 eV, extrapolated to none. r²SCAN+rVV10 relaxed the slabs at a cutoff of 570 eV with a shifted 2×2 mesh. rev-vdW-DF2, RPBE-D3, HSE06-D3 and ωB97M-V are self-consistent single points on those structures, at 510 eV (570 for ωB97M-V). D3 is the dftd3 library's, with zero damping for RPBE and Becke–Johnson damping for HSE06. The free adsorbate is in a box, at Γ, relaxed from a conformer that the learned potential OrbMol chose. The DFT code's cutoffs are the middle of a smooth edge, and its single points have its search for lower electronic states. The slab's runs have no spin, and that with the adsorbate was tested for a magnetic state.", "slab": "The sheet has the bulk crystal's lattice, and one atom is held so that it can't drift. Its cell has 32 S and 16 Mo, and one adsorbate on one side, which is 0.72 per nm².", "search": "The learned potential PET-MAD with D3 and another learned potential proposed poses from 240 starts and 48 further moves. DFT took a few steps in 10 trials, and went on to relax 4. The search was for the whole molecule, and didn't look for its reactions, whose products may lie much lower. Starts were put in contact, so a barrier may lie between the gas and a structure here.", "known_errors": "Against 9 measured energies of hydrocarbons, N₂ and CO on graphite or graphene, r²SCAN+rVV10 passed our check. It missed them by 0.01 eV on average (3% of their mean), and changes between like cases by 0.02 eV (7%). The other methods' errors in the energies were 6% in rev-vdW-DF2 and 6% in RPBE-D3. No other layered crystal was checked, so this case counts as unchecked. In 76 adsorptions of molecules on silicon and, less often, its oxide and nitride, mostly weak ones, the mean differences from our values corrected to CCSD(T) were 8% (0.05 eV) for r²SCAN+rVV10, 10% for rev-vdW-DF2, 12% for ωB97M-V, 15% for RPBE-D3 and 17% for HSE06-D3. In 70 random cases, two searches that were at least as thorough as this one differed by over 0.05 eV in five (by up to 1.2 eV, or about 50%), and in a sixth only one of them found a minimum with the molecule whole. So a lower structure is missed in a few per cent or more. In 25 cases, 1.3 to 2 times the area moved the energy by 0.02 eV on average (1%), and 0.19 at most. In 27 cases on nine crystalline faces, a slab half as thick again moved it by 0.01 eV on average (1%) and 0.08 at most, but on rutile TiO₂(110) the thickness moved it by up to 0.3 eV (12%).", "adsorption_energy_eV": {"r²SCAN+rVV10": -0.47, "rev-vdW-DF2": -0.45, "RPBE-D3": -0.5, "HSE06-D3": -0.65, "ωB97M-V": -0.58}, "agreement": "The 5 functionals agree on the sign. They span 0.20 eV, or 43% of r²SCAN+rVV10's value.", "in_r²SCAN+rVV10": {"geometry": {"about": "A bond here is a distance within 0.4 Å of the sum of two covalent radii, or 0.3 Å with H.", "binding": "No atom of it is within bonding distance of the surface, and it has no ordinary hydrogen bond.", "pair_that_comes_nearest_to_a_bond_ang": {"adsorbate C to surface S": 3.38}, "height_of_its_lowest_N_over_the_outermost_S_ang": 3.03, "largest_move_in_the_slab_but_for_H_ang": {"S": 0.01}, "shortest_distance_to_its_periodic_images_ang": 8.39}, "parts_of_the_energy_eV": {"straining_the_slab": 0.0, "straining_the_adsorbate": 0.0, "joining_the_two_in_those_shapes": -0.47}, "rVV10's_term_within_the_whole_eV": -0.33, "bader_charges_e": {"net_on_the_adsorbate's_atoms": 0.02}, "dipole_of_the_free_adsorbate_debye": 2.27, "shift_of_the_vacuum_level_on_adsorption_eV": -0.15, "structure": {"about": "In Å, from the slab's nearest atom, with z along the outward normal.", "cell_ang": [[12.693, 0.0, 0.0], [-6.346, 10.992, 0.0], [0.0, 0.0, 24.0]], "adsorbate": ["C -4.30 0.73 3.24", "C -4.32 -0.66 3.19", "C -3.10 -1.33 3.09", "N -1.92 -0.72 3.03", "C -1.92 0.61 3.08", "C -3.08 1.38 3.18", "H -5.22 1.29 3.31", "H -5.25 -1.21 3.23", "H -3.08 -2.42 3.04", "H -0.95 1.09 3.02", "H -3.01 2.46 3.21"], "nearest_atoms_of_the_slab": ["S 0.00 0.00 0.00", "S -3.17 0.00 -0.02", "S -1.59 -2.75 0.00", "S -4.76 -2.75 0.00", "S -1.58 2.74 0.00", "S -6.34 0.00 0.00", "S -4.76 2.74 0.00", "S 1.59 2.75 0.00", "S -3.17 -5.50 0.00", "S -3.17 5.49 0.00"]}}, "orbital_levels_from_the_vacuum_eV": {"about": "A thin slab's edges differ from a thick crystal's, and may be those of either face. An empty level within 1.2 eV of the vacuum is left out.", "r²SCAN+rVV10": {"clean_slab_over_the_whole_zone": {"highest_filled": -6.16, "lowest_empty": -4.4}, "free_adsorbate": {"highest_filled": -6.22, "lowest_empty": -1.66}, "clean_slab_on_the_mesh": {"highest_filled": -6.19, "lowest_empty": -4.34}, "with_the_adsorbate_on_the_mesh": {"highest_filled": -6.03, "lowest_empty": -4.19, "shares_of_those_on_the_adsorbate": [0.01, 0.0]}}, "HSE06": {"clean_slab_over_the_whole_zone": {"highest_filled": -6.38, "lowest_empty": -4.23}, "free_adsorbate": {"highest_filled": -7.09, "lowest_empty": -1.31}, "clean_slab_on_the_mesh": {"highest_filled": -6.44, "lowest_empty": -4.16}, "with_the_adsorbate_on_the_mesh": {"highest_filled": -6.31, "lowest_empty": -4.03, "shares_of_those_on_the_adsorbate": [0.0, 0.0]}}}, "runs_below": "They are those on the slab with its adsorbate, and any that ran out of memory. The references' had like inputs, and are left out with their warnings. The first steps were stopped after six on purpose, which the DFT code can call a failure.", "run_times": ["relaxations with a learned potential, and not DFT (59 atoms): 25 s on one shared H100.", "search for poses with the learned potential PET-MAD-S 1.6.0 and D3 (59 atoms): 532 s on 16 vCPUs (AMD EPYC).", "r²SCAN+rVV10 first steps from several poses in the DFT code, 3 runs (59 atoms): 382 to 633 s each on 8 vCPUs (AMD EPYC).", "r²SCAN+rVV10 relaxation, 3 runs (59 atoms): 67 to 474 s each on 8 vCPUs (AMD EPYC).", "r²SCAN+rVV10 single point, 2 runs (59 atoms): 746 to 968 s each on 8 vCPUs (AMD EPYC).", "rev-vdW-DF2 and RPBE single points (59 atoms): 72 s on 8 vCPUs (AMD EPYC).", "HSE06 single point (59 atoms): 17 s on one H200.", "ωB97M-V single point (59 atoms): 40 s on one H200."]}